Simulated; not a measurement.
{"formula": "Cu2HgSnTe2Se2", "space_group": "C2", "property": "Seebeck coefficient against doping and temperature", "of": {"carriers": "electrons"}, "method": {"name": "Boltzmann equation at a constant relaxation time, on r²SCAN's bands with spin–orbit coupling and without rVV10", "program": "The DFT code and BoltzTraP2 26.3.1", "known_error": "In our tests on six undoped semimetals at 300 K, it had the wrong sign in four, and missed the measured coefficients by 9 to 177 μV/K. In later tests with the DFT code on ScAs and WSi₂, whose bands overlap by over 1 eV, it had the right signs, and missed their small coefficients by up to 7 μV/K. In our tests on 18 doped crystals with gaps under 1 eV in r²SCAN, it missed 76 measured coefficients by 24 μV/K in the median, and nine in ten by under 100."}, "notes": ["BoltzTraP2 interpolated the bands from 533 k-points that symmetry leaves distinct, and misses further points near the edges by about 1 meV.", "Each mass is that of one parabolic band with as many electrons and the same conductivity or Seebeck coefficient. Those are of the electrons alone, and count the undoped crystal's own among them.", "The values without an axis are for grains of all orientations side by side. In so low a symmetry the axes are the conductivity's principal ones, which are found anew at each doping and temperature.", "While one sign of carrier conducts, the coefficient depends on how the relaxation time changes with energy, and not on its length. The second set of values has scattering in proportion to the density of states, which in doped crystals missed measurements by more, nearly always falling short, and sometimes had the wrong sign. Among undoped semimetals it had the measured sign in CoSi, NbP, NbAs, TaAs and ScAs, but on r²SCAN's bands not in Fe₂VAl.", "Doping only moves the Fermi level in the static crystal's bands, which is crude at 10²¹ per cm³. Phonon drag and polarons are left out, and whether the crystal can be so doped or so heated isn't calculated.", "The remaining notes are on the crystal's structure and ground state.", "r²SCAN+rVV10 puts Cu's and Ag's filled d levels too high, so such a compound's gap is typically 0.6 to 1.1 eV too narrow, and can close."], "caution": "Some of these results are doubtful; see the notes after them.", "values": {"net_doping_per_cm3": [1e+18, 1e+19, 1e+20, 1e+21], "seebeck_coefficient_microvolt_per_K": {"300 K": [-71, -98, -51, null], "600 K": [-71, -86, -95, null], "900 K": [-62, -71, -108, null]}, "seebeck_coefficient_with_scattering_by_density_of_states_microvolt_per_K": {"300 K": [-98, -84, -16, null], "600 K": [-93, -89, -39, null], "900 K": [-85, -83, -56, null]}, "seebeck_coefficient_by_axis_microvolt_per_K": {"best conducting": {"300 K": [-78, -109, -52, null], "600 K": [-92, -104, -97, null], "900 K": [-83, -91, -116, null]}, "second": {"300 K": [-90, -101, -51, null], "600 K": [-74, -89, -94, null], "900 K": [-64, -73, -109, null]}, "third": {"300 K": [-43, -80, -51, null], "600 K": [-43, -63, -93, null], "900 K": [-37, -47, -99, null]}}, "conductivity_over_relaxation_time_1e18_per_ohm_m_s": {"300 K": [1.8, 2.4, 12, null], "600 K": [4.4, 4.8, 12, null], "900 K": [7.9, 8.1, 13, null]}, "conductivity_over_relaxation_time_by_axis_1e18_per_ohm_m_s": {"best conducting": {"300 K": [1.9, 2.5, 14, null], "600 K": [4.6, 5.0, 13, null], "900 K": [8.2, 8.6, 14, null]}, "second": {"300 K": [1.9, 2.4, 13, null], "600 K": [4.5, 4.9, 12, null], "900 K": [8.1, 8.3, 13, null]}, "third": {"300 K": [1.7, 2.1, 10, null], "600 K": [4.1, 4.4, 10, null], "900 K": [7.2, 7.4, 11, null]}}, "undoped_seebeck_coefficient_microvolt_per_K": {"300 K": -67, "600 K": -69, "900 K": -61}, "undoped_seebeck_coefficient_with_scattering_by_density_of_states_microvolt_per_K": {"300 K": -100, "600 K": -94, "900 K": -86}, "undoped_seebeck_coefficient_by_axis_microvolt_per_K": {"best conducting": {"300 K": -74, "600 K": -90, "900 K": -82}, "second": {"300 K": -85, "600 K": -72, "900 K": -63}, "third": {"300 K": -40, "600 K": -41, "900 K": -36}}, "undoped_conductivity_over_relaxation_time_1e18_per_ohm_m_s": {"300 K": 1.8, "600 K": 4.4, "900 K": 7.8}, "undoped_conductivity_over_relaxation_time_by_axis_1e18_per_ohm_m_s": {"best conducting": {"300 K": 1.8, "600 K": 4.5, "900 K": 8.2}, "second": {"300 K": 1.8, "600 K": 4.5, "900 K": 8.0}, "third": {"300 K": 1.7, "600 K": 4.1, "900 K": 7.2}}, "undoped_carriers_of_each_sign_per_cm3": {"300 K": 9.1e+18, "600 K": 2.5e+19, "900 K": 5.2e+19}, "fermi_level_above_the_conduction_band_bottom_eV": {"300 K": [0.04, 0.06, 0.22, null], "600 K": [0.07, 0.08, 0.2, null], "900 K": [0.09, 0.1, 0.19, null]}, "conductivity_mass_in_electron_masses": {"300 K": [0.19, 0.19, 0.23, null], "600 K": [0.21, 0.21, 0.24, null], "900 K": [0.25, 0.25, 0.27, null]}, "seebeck_mass_in_electron_masses": {"300 K": [0.32, 0.32, 0.37, null], "600 K": [0.35, 0.35, 0.39, null], "900 K": [0.39, 0.39, 0.41, null]}, "highest_power_factor_over_relaxation_time_1e10_W_per_m_K2_s": {"300 K": 3.7, "600 K": 11, "900 K": 19}, "doping_at_that_power_factor_per_cm3": {"300 K": 4e+19, "600 K": 1e+20, "900 K": 3e+20}, "seebeck_coefficient_at_that_power_factor_microvolt_per_K": {"300 K": -83, "600 K": -86, "900 K": -92}, "with_a_coefficient_of_at_least_100_microvolt_per_K": {"highest_power_factor_over_relaxation_time_1e10_W_per_m_K2_s": {"300 K": 3.2, "600 K": 10, "900 K": 19}, "doping_at_that_power_factor_per_cm3": {"300 K": 2e+19, "600 K": 8e+19, "900 K": 2e+20}, "seebeck_coefficient_at_that_power_factor_microvolt_per_K": {"300 K": -100, "600 K": -100, "900 K": -101}}, "overlap_of_these_bands_eV": 0.04}, "structure": {"cell": {"a": 13.254, "b": 6.028, "c": 6.018, "beta": 116.4}, "sites": [["Cu", "4c", 0.2499, 0, 0.2766], ["Hg", "2a", 0, 0.4976, 0], ["Sn", "2b", 0, 0.0284, 0.5], ["Te", "4c", 0.1451, 0.7609, 0.8873], ["Se", "4c", 0.14, 0.2514, 0.3918]], "relaxed_in": "r²SCAN+rVV10", "starting_structure": "a calculated one from the Open Quantum Materials Database"}, "ground_state": {"method": "r²SCAN+rVV10", "program": "dft", "energy_above_hull_meV_per_atom": 23, "magnetic_order": "none"}, "notes_on_the_results": {"notes": ["The undoped crystal's own electrons and holes change the coefficient by 10 μV/K or more up to 10¹⁹ per cm³ at 300 K, up to 10¹⁹ at 600 K and up to 10²⁰ at 900 K, and the second set's often at heavier doping and lower temperature too. Those values hang on the overlap, and on giving electrons and holes the same relaxation time. r²SCAN can close a real gap. HSE06 gives these bands a gap of 0.27 eV.", "The bands have an overlap of 0.04 eV, against a gap or overlap of under 0.05 eV without spin–orbit coupling. A narrow gap or an overlap can change much with the method, and these results with it.", "Within 0.3 eV of their bottom, the conduction bands have minima at the zone-boundary point k = (0.5, 0.5, −0.5) (2 valleys) and at Γ (one valley, 0.05 eV higher). Here k is in the reciprocal axes of the conventional cell. Valleys with a barrier of under 15 meV between them count as one.", "If the real crystal has a gap, even HSE06 may leave it too narrow or closed, since the structure was relaxed without one, which can move the bonds that set it.", "The undoped values hang on the overlap, and the coefficient above all on the assumption that electrons and holes have the same relaxation time.", "A null Seebeck coefficient at one doping is where the Fermi level would lie over 0.5 eV beyond the overlap, which wasn't calculated.", "The highest power factor is sought among the dopings of 10¹⁷ to 10²¹ per cm³ that give the coefficient the carriers' own sign, and leave the Fermi level within 0.5 eV of the overlap. At 300, 600 and 900 K its coefficient is under 100 μV/K in size, so the carriers' own conduction of heat would leave a poor thermoelectric."]}, "run_times": {"this_property": ["r²SCAN single point, 2 runs (8 atoms): 18 s (50 k-points) and 82 s (432 k-points) on 4 vCPUs (Intel Xeon Platinum 8488C).", "r²SCAN single point with band energies, 2 runs (8 atoms, 200 k-points): 23 s (bands at 13 k-points) and 2.2 min (bands at 296 k-points) on 4 vCPUs (Intel Xeon).", "r²SCAN single point with band energies (8 atoms, 200 k-points, bands at 10 k-points): 6 s on 16 vCPUs (AMD EPYC).", "r²SCAN+SOC single point with band energies, 4 runs (8 atoms, 240 k-points): from 38 s (bands at 58 k-points) to 2.1 min (bands at 250 k-points) on 16 vCPUs (AMD EPYC), summing to 5.4 min.", "BoltzTraP2, band interpolation and Boltzmann transport (8 atoms, 12 bands, 533 irreducible k-points): 29 s on 4 vCPUs (Intel Xeon).", "BoltzTraP2, band interpolation and search for valleys (8 atoms, 12 bands, 533 irreducible k-points): 21 s on 4 vCPUs (Intel Xeon).", "Together these used 1.8 vCPU-hours."]}}